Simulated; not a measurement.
{"formula": "In2Te2Se", "space_group": "Cc", "property": "surface energy and band edges", "of": {"face": "(0 2 1)", "terminations": ["Te, with InSe at 0.84 Å beneath it as cut", "Te, with Te at 0.93 Å and In at 1.18 Å beneath it as cut"]}, "method": {"name": "r²SCAN+rVV10 on a slab", "program": "dft"}, "notes": ["The cut breaks 4.2 In–Te (2.82 to 2.83 Å) bonds per nm², for the two new faces together.", "The slab's two sides differ, so its energy and stress are their means, and any pair of numbers is in the order of the terminations.", "The slab is bare and stoichiometric. A learned potential (PET-OMat) chose its cut.", "The values leave out spin–orbit coupling.", "The remaining notes are on the crystal's structure and ground state.", "The gap in r²SCAN+rVV10 is typically 20 to 30% too narrow, by our tests.", "With spin–orbit coupling a gap in r²SCAN+rVV10 is usually too narrow, so it needn't be nearer the real one than the gap without."], "caution": "Some of these results are doubtful; see the notes after them.", "values": {"mean_surface_energy_J_per_m2": null, "ionisation_energy_eV": null, "electron_affinity_eV": null}, "structure": {"cell": {"a": 7.445, "b": 12.829, "c": 7.536, "beta": 109.44}, "sites": [["In", "4a", 0, 0.0895, 0], ["In", "4a", 0.046, 0.2575, 0.5094], ["Te", "4a", 0.1494, 0.2773, 0.9034], ["Te", "4a", 0.1939, 0.076, 0.3937], ["Se", "4a", 0.1397, 0.4185, 0.3629]], "relaxed_in": "r²SCAN+rVV10", "starting_structure": "a calculated one, made by putting other elements into a structure from the Materials Project or the Crystallography Open Database and relaxing it with the learned potential PET-OMat", "slab": {"atoms": 50, "thickness_A": 23.8, "surface_cell": {"a": 7.45, "b": 9.65, "gamma": 97.2}}}, "ground_state": {"method": "r²SCAN+rVV10", "program": "dft", "energy_above_hull_meV_per_atom": 11, "magnetic_order": "none"}, "notes_on_the_results": {"notes": ["As cut, the slab has an electric field inside, from a polar cut or from charge that passes between its sides, and it wasn't relaxed. Another termination of this face needn't have one. Such a field tilts a slab's levels, and makes its energy depend on its thickness. So its figures are unreliable, and none is given as a value."], "on_the_method": {"known_error": "None applies, since it gives no value."}}, "run_times": {"this_property": ["The learned potential PET-OMat, first guess at the structure, which DFT may not use (10 atoms): 8 s on 4 vCPUs (Intel Xeon).", "The learned potential PET-OMat, screening and relaxations of candidate slabs, 4 runs (at most 128 atoms): from 81 s (1 face) to 5.5 min (14 faces) on 16 vCPUs (AMD EPYC), summing to 10 min.", "r²SCAN+rVV10 relaxation in a fixed cell, 2 runs (9 k-points, cell with vacuum): 1.9 min (20 atoms, 6 steps) and 2.0 min (30 atoms, 5 steps) on 4 vCPUs (Intel Xeon).", "r²SCAN+rVV10 relaxation in a fixed cell, 3 runs (cell with vacuum): from 3.1 min (40 atoms, 6 k-points, 15 steps) to 7.0 min (60 atoms, 15 k-points, 8 steps) on 16 vCPUs, summing to 13 min.", "r²SCAN+rVV10 single point, 15 runs: from 14 s (10 atoms, 54 k-points) to 8.6 min (50 atoms, 9 k-points, cell with vacuum) on 4 vCPUs, summing to 32 min.", "r²SCAN+rVV10 single point, 2 runs: 8 s (40 atoms, 64 k-points, cell with vacuum) and 9 s (20 atoms, 400 k-points) on one H100 GPU.", "r²SCAN+rVV10 single point, 13 runs: from 20 s (20 atoms, 36 k-points) to 13 min (100 atoms, 24 k-points, cell with vacuum) on 16 vCPUs, summing to 47 min.", "r²SCAN+rVV10 single point with band energies, 2 runs (cell with vacuum): 47 s (30 atoms, 9 k-points, bands at 20 k-points) and 8.1 min (60 atoms, 40 k-points, bands at 17 k-points) on 16 vCPUs (AMD EPYC).", "r²SCAN+rVV10 single point with band energies, 2 runs (10 atoms, bands at 1 k-point): 19 s (3×3×3 k-mesh) and 29 s (60 k-points) on 4 vCPUs.", "HSE06 single point with band energies (10 atoms, 60 k-points, bands at 3 k-points): 33 s on 32 vCPUs (AMD EPYC).", "HSE06 single point (20 atoms, 4 k-points, cell with vacuum): 6.0 min on 16 vCPUs (AMD EPYC).", "HSE06 single point (40 atoms, 6 k-points, cell with vacuum): 38 min on 32 vCPUs (AMD EPYC).", "Together these used 46 vCPU-hours and 17 s of an H100.", "These runs were for 7 cuts of its faces together."]}}